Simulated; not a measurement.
{"formula": "Ba2SiSe4", "space_group": "P2_1/m", "property": "infrared spectrum", "method": {"name": "r²SCAN+rVV10, from the harmonic vibrations at Γ and the Born charges, with the response to a field in r²SCAN", "program": "dft", "known_error": "In our tests of r²SCAN on 200 measured infrared and Raman lines of 41 crystals, half of the frequencies were within 1.6% and nine in ten within 7%, soft ones worst, but no intensity was compared with a measurement."}, "notes": ["By symmetry, the optical modes are 13Ag + 8Bg, seen in Raman spectra alone; and 7Au + 11Bu, seen in infrared spectra alone.", "The lines are at their harmonic, transverse frequencies. Stability away from Γ wasn't calculated. Intensities are areas, averaged over directions and for a mole of the formula as it's written. A relative one has the largest as 100, and is null where symmetry forbids the line. Brackets give the direction of the field that is absorbed. Only the main shares of the kinetic energy are given. A line with no motion named may still stretch bonds.", "The remaining notes are on the crystal's structure and ground state.", "The gap in r²SCAN+rVV10 is typically 20 to 30% too narrow, by our tests."], "caution": "Some of these results are doubtful; see the notes after them.", "values": {"infrared_active_lines": 18, "strongest_line_cm-1": 418, "its_intensity_km_per_mol": 344, "total_intensity_km_per_mol": 1495, "highest_polar_longitudinal_frequency_cm-1": 451, "lines": [{"frequency_cm-1": 43, "symmetry": "Au (∥ b)", "relative_intensity": 22, "raman_active": false, "kinetic_energy": "Se 69%, Ba 30%"}, {"frequency_cm-1": 48, "symmetry": "Ag", "relative_intensity": null, "raman_active": true, "kinetic_energy": "Ba 64%, Se 34%"}, {"frequency_cm-1": 52, "symmetry": "Bg", "relative_intensity": null, "raman_active": true, "kinetic_energy": "Ba 74%, Se 26%"}, {"frequency_cm-1": 58, "symmetry": "Au (∥ b)", "relative_intensity": 0, "raman_active": false, "kinetic_energy": "Ba 97%"}, {"frequency_cm-1": 61, "symmetry": "Bg", "relative_intensity": null, "raman_active": true, "kinetic_energy": "Se 90%", "motion": "shifts SiSe₄ groups"}, {"frequency_cm-1": 64, "symmetry": "Bu (⊥ b)", "relative_intensity": 8, "raman_active": false, "kinetic_energy": "Ba 86%"}, {"frequency_cm-1": 65, "symmetry": "Ag", "relative_intensity": null, "raman_active": true, "kinetic_energy": "Se 53%, Ba 40%", "motion": "shifts SiSe₄ groups"}, {"frequency_cm-1": 67, "symmetry": "Au (∥ b)", "relative_intensity": 0, "raman_active": false, "kinetic_energy": "Se 99%", "motion": "turns SiSe₄ groups"}, {"frequency_cm-1": 72, "symmetry": "Ag", "relative_intensity": null, "raman_active": true, "kinetic_energy": "Ba 73%, Se 27%"}, {"frequency_cm-1": 74, "symmetry": "Bg", "relative_intensity": null, "raman_active": true, "kinetic_energy": "Se 75%, Ba 23%"}, {"frequency_cm-1": 76, "symmetry": "Bg", "relative_intensity": null, "raman_active": true, "kinetic_energy": "Ba 80%, Se 20%"}, {"frequency_cm-1": 80, "symmetry": "Ag", "relative_intensity": null, "raman_active": true, "kinetic_energy": "Ba 82%, Se 18%"}, {"frequency_cm-1": 87, "symmetry": "Bu (⊥ b)", "relative_intensity": 4, "raman_active": false, "kinetic_energy": "Se 78%, Ba 22%", "motion": "turns SiSe₄ groups"}, {"frequency_cm-1": 95, "symmetry": "Bg", "relative_intensity": null, "raman_active": true, "kinetic_energy": "Se 90%", "motion": "turns SiSe₄ groups"}, {"frequency_cm-1": 97, "symmetry": "Ag", "relative_intensity": null, "raman_active": true, "kinetic_energy": "Se 60%, Ba 33%", "motion": "shifts SiSe₄ groups"}, {"frequency_cm-1": 99, "symmetry": "Bu (⊥ b)", "relative_intensity": 39, "raman_active": false, "kinetic_energy": "Ba 65%, Se 33%"}, {"frequency_cm-1": 103, "symmetry": "Ag", "relative_intensity": null, "raman_active": true, "kinetic_energy": "Se 76%, Ba 22%"}, {"frequency_cm-1": 103, "symmetry": "Au (∥ b)", "relative_intensity": 22, "raman_active": false, "kinetic_energy": "Se 73%, Ba 24%"}, {"frequency_cm-1": 106, "symmetry": "Ag", "relative_intensity": null, "raman_active": true, "kinetic_energy": "Se 51%, Ba 43%"}, {"frequency_cm-1": 108, "symmetry": "Bu (⊥ b)", "relative_intensity": 55, "raman_active": false, "kinetic_energy": "Ba 50%, Se 46%"}, {"frequency_cm-1": 114, "symmetry": "Au (∥ b)", "relative_intensity": 0, "raman_active": false, "kinetic_energy": "Se 97%", "motion": "bends SiSe₄ groups"}, {"frequency_cm-1": 116, "symmetry": "Bu (⊥ b)", "relative_intensity": 4, "raman_active": false, "kinetic_energy": "Ba 64%, Se 29%"}, {"frequency_cm-1": 128, "symmetry": "Bg", "relative_intensity": null, "raman_active": true, "kinetic_energy": "Se 87%", "motion": "bends SiSe₄ groups"}, {"frequency_cm-1": 129, "symmetry": "Bu (⊥ b)", "relative_intensity": 1, "raman_active": false, "kinetic_energy": "Se 90%", "motion": "bends SiSe₄ groups"}, {"frequency_cm-1": 133, "symmetry": "Ag", "relative_intensity": null, "raman_active": true, "kinetic_energy": "Se 68%, Ba 31%", "motion": "bends SiSe₄ groups"}, {"frequency_cm-1": 133, "symmetry": "Bg", "relative_intensity": null, "raman_active": true, "kinetic_energy": "Se 93%", "motion": "bends SiSe₄ groups"}, {"frequency_cm-1": 134, "symmetry": "Au (∥ b)", "relative_intensity": 8, "raman_active": false, "kinetic_energy": "Se 92%", "motion": "bends SiSe₄ groups"}, {"frequency_cm-1": 159, "symmetry": "Bu (⊥ b)", "relative_intensity": 3, "raman_active": false, "kinetic_energy": "Se 87%", "motion": "bends SiSe₄ groups"}, {"frequency_cm-1": 162, "symmetry": "Ag", "relative_intensity": null, "raman_active": true, "kinetic_energy": "Se 95%", "motion": "bends SiSe₄ groups"}, {"frequency_cm-1": 168, "symmetry": "Ag", "relative_intensity": null, "raman_active": true, "kinetic_energy": "Se 88%", "motion": "bends SiSe₄ groups"}, {"frequency_cm-1": 172, "symmetry": "Bu (⊥ b)", "relative_intensity": 7, "raman_active": false, "kinetic_energy": "Se 91%", "motion": "bends SiSe₄ groups"}, {"frequency_cm-1": 230, "symmetry": "Ag", "relative_intensity": null, "raman_active": true, "kinetic_energy": "Se 99%", "motion": "stretches Si–Se symmetrically"}, {"frequency_cm-1": 230, "symmetry": "Bu (⊥ b)", "relative_intensity": 5, "raman_active": false, "kinetic_energy": "Se 99%", "motion": "stretches Si–Se symmetrically"}, {"frequency_cm-1": 409, "symmetry": "Ag", "relative_intensity": null, "raman_active": true, "kinetic_energy": "Si 84%, Se 16%", "motion": "stretches Si–Se antisymmetrically"}, {"frequency_cm-1": 418, "symmetry": "Bu (⊥ b)", "relative_intensity": 100, "raman_active": false, "kinetic_energy": "Si 84%, Se 15%", "motion": "stretches Si–Se antisymmetrically"}, {"frequency_cm-1": 426, "symmetry": "Bg", "relative_intensity": null, "raman_active": true, "kinetic_energy": "Si 82%, Se 17%", "motion": "stretches Si–Se antisymmetrically"}, {"frequency_cm-1": 426, "symmetry": "Au (∥ b)", "relative_intensity": 74, "raman_active": false, "kinetic_energy": "Si 83%, Se 17%", "motion": "stretches Si–Se antisymmetrically"}, {"frequency_cm-1": 430, "symmetry": "Ag", "relative_intensity": null, "raman_active": true, "kinetic_energy": "Si 85%", "motion": "stretches Si–Se antisymmetrically"}, {"frequency_cm-1": 434, "symmetry": "Bu (⊥ b)", "relative_intensity": 81, "raman_active": false, "kinetic_energy": "Si 85%, Se 15%", "motion": "stretches Si–Se antisymmetrically"}]}, "structure": {"cell": {"a": 6.878, "b": 7.03, "c": 9.194, "beta": 109.24}, "sites": [["Ba", "2e", 0.2088, 0.25, 0.0415], ["Ba", "2e", 0.2956, 0.25, 0.5813], ["Si", "2e", 0.8007, 0.25, 0.2148], ["Se", "2e", 0.589, 0.25, 0.3595], ["Se", "2e", 0.6444, 0.25, 0.9534], ["Se", "4f", 0.0112, 0.5052, 0.277]], "relaxed_in": "r²SCAN+rVV10", "starting_structure": "a calculated one from the Materials Project"}, "ground_state": {"method": "r²SCAN+rVV10", "program": "dft", "energy_above_hull_meV_per_atom": 0, "magnetic_order": "none"}, "notes_on_the_results": {"notes": ["The second strongest line, at 434 cm⁻¹, is 81% as strong as the strongest, so a small error could make them change places.", "The Born charges, as means over directions and each element's atoms, are 2.69 for Ba, 2.37 for Si and −1.94 for Se.", "The remaining notes are on the crystal's structure and ground state.", "Learned potentials relaxed some other structures of this formula and put them higher, and DFT didn't calculate them, so one may still be lower."]}, "run_times": {"this_property": ["r²SCAN+rVV10 finite-difference Γ-point phonons with their ground state (14 atoms, 36 k-points): 2.2 min on 16 vCPUs (AMD EPYC).", "r²SCAN DFPT permittivity and Born charges with their ground state (14 atoms, 36 k-points, 96-point k-mesh for the density and further k-points of its own for the field's response): 99 s on 16 vCPUs (AMD EPYC).", "Together these used 62 vCPU-minutes."]}}